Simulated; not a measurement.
{"step": "Mo(HF)(NH)F3* → Mo(NH)F3* + HF*", "face": "β-Mo₂N(001)", "about": "Part of a network of reactions for the thermal atomic layer deposition of Mo2N on itself. The slab was cut from the crystal at rev-vdW-DF2's lattice (a = 4.244, c = 7.987 Å), and is 10.3 Å thick, with its lowest 67% of atoms held and Mo and N outermost. In rev-vdW-DF2 it had the lowest surface energy of 12 endings with the film's own formula, of 8 low-index faces that aren't polar, each in its smallest cell. In rev-vdW-DF2's tests of this slab with Cl, CO and an adatom, a finer k-mesh than the energies' moved an energy of adsorption by up to 0.03 eV (1.3%), a wider cell (where the site was the same) by 0.01 eV (0.4%), and more held layers by 0.01 eV (0.6%), where the percentages are of those energies' mean size. In rev-vdW-DF2 3.5% of the bulk crystal's phonon modes are imaginary, down to 125i cm⁻¹, so it may distort, though this slab didn't. By that functional's static energies this ending would take up more N wherever the film is stable, so a lone fragment here binds to a face that would probably be partly covered. Vibrations are taken on a rigid slab, so by the reduced mass the stretch of a bond to one of its N, other than H's, can be a quarter or more too low. The film is taken to be this form of the crystal, though it may grow in another, or be amorphous.", "method": "Plane-wave PAW DFT in our DFT code. rev-vdW-DF2 made the structures and vibrations, from starts that learned potentials proposed, and r²SCAN+rVV10, optB88-vdW and RPBE are single points on those structures. optB88-vdW is close kin to rev-vdW-DF2, so their agreement shows little, and RPBE has no dispersion, so it binds large fragments too weakly. A star marks what is adsorbed. Each fragment is alone in its cell on a clean face, where a film that grows is crowded and rough. Energies are electronic, with no zero-point energy unless they say so. The slab is Mo72N36, with its lowest 72 atoms held, in a cell of 1.08 nm² by 27.5 Å, with a dipole correction. Its k-mesh is 2×2 shifted for structures and 3×3 shifted for energies, which are extrapolated from a Gaussian smearing of 0.2 eV. Each energy had a search for lower electronic states. rev-vdW-DF2's also tested for a magnet, and the other methods have spin only where it found one. Wavenumbers are with the slab held still, so by the reduced mass the stretch of a bond to one of its atoms is too low, by up to about half where that atom is much the lighter. Reactants and products are each at their lowest found, and apart, from runs that aren't among those timed here. Atoms count as bonded within 1.22 times the sum of their covalent radii plus 0.1 Å, and hollows of different stacking aren't told apart.", "search": "The learned potential PET-MAD began 18 scans and 40 guesses with the bonds half made, and refined the lowest, which it also tried at 24 other places. Another learned potential climbed from 32 copies of the lowest tops. DFT tried 3 of the lowest paths, and a lower one may exist. Moves between sites and conformers are taken to be faster than the step. One calculator jumped between all these structures, which is the likely cause of any warning on its trajectory's energy.", "known_errors": ["Against 15 barriers of small molecules on Ru, Rh, Ir and NiAl, derived from measurements (three are those of functionals that match molecular beams, one of them RPBE), the mean absolute error was 0.41 eV (46% of the mean size) in rev-vdW-DF2, 0.50 (55%) in r²SCAN+rVV10, 0.35 (39%) in optB88-vdW and 0.16 (18%) in RPBE. On average rev-vdW-DF2 put the 7 from the gas 0.56 eV (77%) too low, the 5 splittings on the surface 0.29 eV (31%) too low and the 3 recombinations 0.28 eV (22%) too high. In rev-vdW-DF2, 29 differences between them of over 0.2 eV (0.87 on average) were 58% off, and 86% had the right sign. So rev-vdW-DF2 missed our pass mark (0.2 eV and 25%, with differences under 50% off and 85% right in sign). RPBE met it. Trends between faces are barely tested. No measured case had a halogen, a precursor or a large ligand, or was on Mo or a silicide.", "In all 26 whole reactions that were checked against tabulated enthalpies (of metal halides, carbonyls and RuO₄), all four methods put the way from the gaseous precursor to the film too far uphill, by a mean 1.6 to 1.9 eV a molecule (47% to 57% of the mean size). Their spread doesn't show this error, and how it's shared among the steps is unknown.", "A random 162 steps were searched again on PET-MAD alone, about three times as hard and from another seed. In rev-vdW-DF2 its top was over 0.1 eV lower (about 14% of a typical barrier) in 24, and that much higher in 11. Only 10 of the lower ones were converged saddles that lead to the products, and those were at most 0.5 eV lower.", "As a test of the program alone, VASP made r²SCAN+rVV10 single points on the same structures for 1099 steps of smaller fragments without spin. Its barriers differed from our DFT code's by a mean 0.004 eV (0.6% of their mean size), and by at most 0.03."], "outcome": "The top is a saddle that was converged on DFT's forces, with a negative curvature along its mode. DFT relaxations from its two sides gave the structures before and after it. Those could stop at 0.05 eV/Å, so either may be a shelf and no true minimum.", "top_above_the_reactants_eV": {"rev-vdW-DF2": 0.1, "r²SCAN+rVV10": 0.17, "optB88-vdW": 0.1, "RPBE": 0.01, "range": "0.16 eV, of values near zero (0.07 eV without RPBE)"}, "reaction_energy_eV": {"rev-vdW-DF2": -0.11, "r²SCAN+rVV10": -0.07, "optB88-vdW": -0.09, "RPBE": 0.0, "range": "0.11 eV, of values near zero (0.04 eV without RPBE)", "signs": "too near zero to tell"}, "rates": {"about": "By transition-state theory, at kT/h over the highest in free energy of the top and the two sides, with no tunnelling, diffusion or count of equivalent paths. Where two fragments meet, a constant is per site, and is to be multiplied by both coverages. The adsorbate's atoms vibrate harmonically on a rigid slab, with imaginary modes and those under 50 cm⁻¹ raised to that, which understates the entropy of what is loosely bound.", "°C": [200, 300, 400], "forward": {"rev-vdW-DF2_zero_point_change_to_the_top_eV": 0.0, "rev-vdW-DF2_prefactor_over_the_top_at_300_°C_per_s": "3.5e+12", "log10_rate_constant_per_s": {"rev-vdW-DF2": [11.5, 11.7, 11.8], "r²SCAN+rVV10": [10.8, 11.1, 11.3], "optB88-vdW": [11.5, 11.7, 11.8], "RPBE": [12.5, 12.5, 12.5], "range": [1.7, 1.4, 1.2], "range_without_RPBE": [0.7, 0.6, 0.5]}}, "backward": {"rev-vdW-DF2_zero_point_change_to_the_top_eV": 0.05, "rev-vdW-DF2_prefactor_over_the_top_at_300_°C_per_s": "4.4e+12", "log10_rate_constant_per_s": {"rev-vdW-DF2": [9.8, 10.3, 10.7], "r²SCAN+rVV10": [9.5, 10.1, 10.5], "optB88-vdW": [10.0, 10.5, 10.8], "RPBE": [12.0, 12.1, 12.2], "range": [2.5, 2.0, 1.7], "range_without_RPBE": [0.5, 0.4, 0.3]}}}, "in_rev-vdW-DF2": {"apart": {"Mo(HF)(NH)F3*": "Mo to 4 Mo; F to 1 Mo (×3); N to 1 Mo", "Mo(NH)F3*": "Mo to 4 Mo; F to 1 Mo (×3); N to 1 Mo", "HF*": "F to 1 Mo"}, "along_the_path": {"before": {"eV_against_the_top_on_the_structures_mesh": -0.07, "parting_Mo1–F2_Å": 2.53, "bonded": "Mo to 4 Mo; F to 1 Mo (×3); N to 1 Mo"}, "top": {"eV_against_the_top_on_the_structures_mesh": 0.0, "parting_Mo1–F2_Å": 3.25, "bonded": "Mo to 4 Mo; F to 1 Mo (×3); N to 1 Mo"}, "after": {"eV_against_the_top_on_the_structures_mesh": -0.39, "parting_Mo1–F2_Å": 4.32, "bonded": "Mo to 4 Mo; F to 1 Mo (×4); N to 1 Mo"}}, "at_the_top": {"bonds_to_the_slab_Å": {"Mo1–Mo(s)": [2.77, 2.77, 2.8, 2.9], "F4–Mo(s)": [2.14], "F5–Mo(s)": [2.11], "F6–Mo(s)": [2.13], "N7–Mo(s)": [2.03]}, "own_bonds_Å": {"F2–H3": 0.95, "Mo1–F4": 2.07, "Mo1–F5": 2.02, "Mo1–F6": 2.07, "Mo1–N7": 1.86, "N7–H8": 1.03}, "bader_charge_e": -1.38, "bader_charges_e": {"Mo1": 1.45, "F2": -0.73, "H3": 0.71, "F4": -0.71, "F5": -0.68, "F6": -0.69, "N7": -1.12, "H8": 0.39}, "work_function_eV": {"clean": 4.15, "with_it": 4.67}, "d_band_centre_of_the_bonded_atoms_when_clean_eV": -0.3, "largest_move_of_a_slab_atom_Å": 0.12, "wavenumbers_cm-1": "33i 50 106 113 131 163 210 212 219 268 283 326 344 420 438 475 485 500 550 617 720 763 3386 3646", "structure_Å": "Mo1 0.00 0.00 1.67; F2 -0.61 1.85 4.28; H3 -1.14 1.90 3.50; F4 -1.56 1.33 1.92; F5 1.30 -1.53 1.89; F6 -1.48 -1.43 1.88; N7 1.29 1.33 1.80; H8 1.72 1.85 2.58; Mo(s) 1.42 1.45 -0.22; Mo(s) -1.56 -1.52 -0.25; Mo(s) 1.36 -1.50 -0.22; Mo(s) -1.52 1.40 -0.22"}}, "run_times": ["a search for a fragment's poses with the learned potential PET-MAD (116 atoms): 1,214 s on 16 vCPUs (AMD EPYC).", "a search for a step's saddles with the learned potential PET-MAD (116 atoms): 890 s on 16 vCPUs (AMD EPYC).", "rev-vdW-DF2 search for a saddle and its ends in our DFT code, with the learned potential PET-MAD choosing the steps (116 atoms): 1,637 s on 16 vCPUs (Intel Xeon).", "rev-vdW-DF2 relaxation of a slab in our DFT code (108 atoms): 56 s on 16 vCPUs (AMD EPYC).", "rev-vdW-DF2 single point on a slab in our DFT code, with a search for lower electronic states, 3 runs (108 to 116 atoms): 31 to 1,487 s each on 16 vCPUs (AMD EPYC, Intel Xeon).", "r²SCAN+rVV10 single point on a slab in our DFT code, with a search for lower electronic states, 2 runs (108 to 116 atoms): 227 to 244 s each on 16 vCPUs (AMD EPYC).", "optB88-vdW single point on a slab in our DFT code, with a search for lower electronic states, 2 runs (108 to 116 atoms): 78 to 95 s each on 16 vCPUs (AMD EPYC, Intel Xeon).", "RPBE single point on a slab in our DFT code, with a search for lower electronic states, 2 runs (108 to 116 atoms): 82 to 122 s each on 16 vCPUs (AMD EPYC, Intel Xeon).", "searches for saddles and their ends with a learned potential, and not DFT (116 atoms): 53 s on one shared H100.", "rev-vdW-DF2 force constants of an adsorbate by finite differences in our DFT code, 2 runs (116 atoms): 386 to 690 s each on 16 vCPUs (AMD EPYC)."]}